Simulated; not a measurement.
{"series": "on α-cristobalite SiO₂(101) with 4.9 single silanols per nm²: first ZrL₄ binds at O–H and loses L as HL; and in this step an H atom takes the grafted group's L, as HL", "what_changes": "the ligand L", "about": "These values are gathered from the members' own records, and the series may have further members that aren't given here. A pair of members is compared in the methods that have both. The methods disagree on it if two put it in opposite orders, each by more than any stated margin, and it's otherwise too close to tell if one is within that margin. Signs are counted likewise. A percentage is null where the mean size is within the margin. Agreement between methods doesn't show that they're right.", "quantities": [{"quantity": "the reaction energy, in eV", "methods_and_checks": ["Plane-wave PAW DFT on slabs in VASP 6.6.1, with no zero-point terms. A learned potential proposed the structures, r²SCAN+rVV10 converged them, and any other method is a single point on those. This sort of step hasn't been checked against measurements. Where 17 of our saddles' energies from the gas were set against experiments, mostly for small molecules on silicon and metals, r²SCAN+rVV10 was off by 0.38 eV on average (70% of their mean size), and too low in 16. On the same structures the error was 0.30 eV (55%) in rev-vdW-DF2, 0.28 eV (51%) in RPBE. These checks, and any counts of repeated searches, are from calculations in our DFT code, another code. On our DFT code's structures for 81 cases, VASP's barriers and energies differed from that code's by a mean 0.016 eV in r²SCAN+rVV10 (1.4% of their mean size), by 0.009 eV or less in HSE06-D3(BJ) and RPBE (under 1%), and by 0.031 eV in rev-vdW-DF2 (3%). In the 38 quickest of 64 cases that were repeated whole, r²SCAN+rVV10's values differed by a median 0.013 eV (1%). But three of those searches ended with another path or site, and had values up to fourfold, or 1.5 eV, apart. RPBE has no dispersion term, so can put a state that dispersion binds, as it does a large adsorbed molecule, far too high. The methods' agreement is therefore also counted without it."], "members": [{"member": "Cl", "note": "Its radical was aimed by rule, with no wider search.", "r²SCAN+rVV10": 0.45, "HSE06-D3(BJ)": 0.32, "rev-vdW-DF2": 0.36, "RPBE": 0.09}, {"member": "NEtMe", "r²SCAN+rVV10": -0.3, "HSE06-D3(BJ)": -0.35, "rev-vdW-DF2": -0.39, "RPBE": -1.24}], "agreement": {"margin": 0.03, "all methods but RPBE": {"on_each_member's_sign": {"agree": 2, "disagree": 0}, "on_each_pair's_order": {"agree": 1, "disagree": 0}}, "all methods": {"on_each_member's_sign": {"agree": 2, "disagree": 0}, "on_each_pair's_order": {"agree": 1, "disagree": 0}}, "HSE06-D3(BJ) against r²SCAN+rVV10": {"on_each_member's_sign": {"agree": 2, "disagree": 0}, "on_each_pair's_order": {"agree": 1, "disagree": 0}, "mean_difference": -0.09, "mean_absolute_difference_as_percent_of_the_mean_size": 24.0, "mean_absolute_difference_in_changes_between_members_as_percent_of_their_mean_size": 10.7}, "rev-vdW-DF2 against r²SCAN+rVV10": {"on_each_member's_sign": {"agree": 2, "disagree": 0}, "on_each_pair's_order": {"agree": 1, "disagree": 0}, "mean_difference": -0.09, "mean_absolute_difference_as_percent_of_the_mean_size": 24.0, "mean_absolute_difference_in_changes_between_members_as_percent_of_their_mean_size": 0.0}, "RPBE against r²SCAN+rVV10": {"on_each_member's_sign": {"agree": 2, "disagree": 0}, "on_each_pair's_order": {"agree": 1, "disagree": 0}, "mean_difference": -0.65, "mean_absolute_difference_as_percent_of_the_mean_size": 173.3, "mean_absolute_difference_in_changes_between_members_as_percent_of_their_mean_size": 77.3}}}]}